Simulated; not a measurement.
{"formula": "BaV6O11", "space_group": "P6_3/mmc", "property": "the elastic constants, and the bulk, shear and Young's moduli, in HSE06+D3", "method": {"name": "small strains in HSE06, starting from the crystal as relaxed in HSE06+D3", "program": "dft", "run_in": "HSE06+D3", "as_run": ["There are no elastic constants in HSE06+D3. No k-mesh that a hybrid can take was found to suit all the strained cells."], "in_general": "The crystal is relaxed in HSE06, with D3 dispersion if its ground state is in HSE06+D3 or has layers, chains or molecules, and strained slightly along each independent direction, in its magnetic order. Each cell's atoms are relaxed on a coarse k-mesh, and r²SCAN's change of stress on a fine one corrects for that, except in magnetic, correlated or nearly gapless insulators. The moduli are Hill's means at 0 K. The DFT code relaxes the crystal and each strained cell's atoms, and gives the stresses. Our own scripts combine them and fit the constants."}, "structure": {"cell": {"a": 5.789, "c": 13.151}, "sites": [["Ba", "2c", "1/3", "2/3", 0.25], ["V", "2d", "1/3", "2/3", 0.75], ["V", "4e", 0, 0, 0.1469], ["V", "6g", 0.5, 0, 0], ["O", "4f", "1/3", "2/3", 0.5842], ["O", "6h", 0.8513, 0.7026, 0.25], ["O", "12k", 0.1751, 0.3502, 0.077]], "relaxed_in": "HSE06+D3", "starting_structure": "a calculated one from the Materials Project"}, "values": {"bulk_modulus_in_HSE06+D3_in_GPa": null, "shear_modulus_in_HSE06+D3_in_GPa": null, "Young's_modulus_in_HSE06+D3_in_GPa": null}, "notes_on_the_results": {"notes": ["There are no elastic constants in HSE06+D3. No k-mesh that a hybrid can take was found to suit all the strained cells."]}}